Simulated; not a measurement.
{"formula": "Ti3Zn2Sn", "space_group": "Cmmm", "property": "altermagnetism and spin splitting", "method": {"name": "r²SCAN", "program": "dft", "known_error": "Its classing of a given order agreed with a second analysis for all 137 antiferromagnets in our tests, so it is as sure as the calculated order and structure."}, "notes": ["The values leave out spin–orbit coupling.", "The remaining notes are on the crystal's structure and ground state.", "r²SCAN can give a metal moments that are too large, or that the real one lacks, and can choose the wrong order."], "structure": {"cell": {"a": 4.018, "b": 12.047, "c": 4.154}, "sites": [["Ti", "2a", 0, 0, 0], ["Ti", "4i", 0, 0.3281, 0], ["Zn", "4j", 0, 0.1744, 0.5], ["Sn", "2c", 0.5, 0, 0.5]], "relaxed_in": "r²SCAN", "starting_structure": "a calculated one from the Alexandria database"}, "values": {"is_altermagnet": false, "largest_spin_moment_within_a_sphere_μB": 1.02}, "ground_state": {"method": "r²SCAN", "program": "dft", "energy_above_hull_meV_per_atom": 40, "magnetic_order": "antiferromagnetic"}, "notes_on_the_results": {"notes": ["In the calculated order, spins are parallel out to 4.02 Å, and opposed in 2/3 of the Ti2–Ti2 pairs at 4.15 Å and in all of the Ti1–Ti1 pairs at 4.15 Å. An element's sites are numbered as they come in the structure. The real crystal's pattern can be another.", "It isn't an altermagnet, since a translation takes one spin's atoms to the other's, which makes the two spins' bands the same at every k-point. None of the orders that were searched is one."]}}